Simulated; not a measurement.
{"formula": "Tl2Ca2USe6", "space_group": "C2/m", "property": "Bader charges", "method": {"name": "r²SCAN+rVV10, with Bader's analysis of the density", "program": "our DFT code", "known_error": "In our tests on over 100 crystals, our DFT code's and VASP's mean charges of an element differed by 0.01 e in the median, and by about 0.3 e at most, in perchlorates, where our DFT code's match a calculation with all the electrons."}, "notes": ["A Bader charge is not an oxidation state: in a salt it's usually smaller, and in an alloy it also counts how the atoms share the space.", "Our own script averages the atoms' charges, and gives any maximum of the density on a bond between two like atoms of a non-metal or metalloid to those atoms.", "The values leave out spin–orbit coupling.", "The remaining notes are on the crystal's structure and ground state.", "Without spin–orbit coupling, a narrow gap in r²SCAN+rVV10 of a compound of Sb, Te, Hg or Tl can be too wide as well as too narrow.", "With spin–orbit coupling a gap in r²SCAN+rVV10 is usually too narrow, so it needn't be nearer the real one than the gap without."], "values": {"mean_charges_e": {"Tl": 0.59, "Ca": 1.49, "U": 1.98, "Se": -1.02}, "mean_basin_volumes_Å3": {"Tl": 31.5, "Ca": 13.9, "U": 18.7, "Se": 36.5}}, "structure": {"cell": {"a": 7.194, "b": 12.397, "c": 7.924, "beta": 108.33}, "sites": [["Tl", "4g", 0, 0.1719, 0], ["Ca", "4h", 0, 0.3329, 0.5], ["U", "2c", 0, 0, 0.5], ["Se", "4i", 0.2333, 0, 0.2902], ["Se", "8j", 0.2255, 0.1529, 0.7073]], "relaxed_in": "r²SCAN+rVV10", "starting_structure": "a calculated one from the Alexandria database"}, "ground_state": {"method": "r²SCAN+rVV10", "program": "our DFT code", "energy_above_hull_meV_per_atom": 76, "magnetic_order": "none"}, "run_times": {"this_property": ["Our DFT code, r²SCAN+rVV10 single point with Bader charges (11 atoms, 135 k-points): 21 s on 16 vCPUs (Intel Xeon)."]}}